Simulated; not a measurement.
{"formula": "GaAl3N4", "space_group": "Cm", "property": "point defect", "of": {"defect": "Ho on Ga's site"}, "method": {"name": "r²SCAN supercell at one k-point, searched from several starting structures in PBEsol, corrected for its size, and set against HSE06's band edges, with the 4f electrons of Ho held in the core, as many as Ho³⁺ has", "program": "VASP 6.6.1, with our DFT code for the band edges and the permittivity, and pydefect 0.10.1 for the correction", "known_error": "This sort of defect wasn't checked systematically, but donors' levels deeper than 0.1 eV were 0.4 eV from measured ones on average, and anion vacancies' 0.6 eV; any level at which the 4f shell of Ho gains or loses an electron is missing, and so is any charge that needs one, and localised holes were up to 0.8 eV too deep; formation energies were 0.5 eV off for Schottky and Frenkel pairs, nearly all in halides, and a like calculation of neutral oxygen vacancies was 0.8 eV off."}, "notes": ["Charges from +2 to −2 were calculated, in a supercell of 64 atoms whose images lie 9.7 Å apart. There, at one mean-value k-point, away from Γ, VASP relaxed 13 defect structures with PBEsol, and then, with r²SCAN, the best at each charge that the defect held. A relaxation stops, often at its first step in the second functional, once it is predicted to gain under 4 meV more in the first or 8 meV in the second, and that gain is counted. One that runs out of steps may have up to 50 meV left. The size correction (after Kumagai and Oba) uses a static permittivity of 8.1 to 9.4 by axis.", "The 4f electrons of Ho are held in the core, so any band edge, level or trapping that they would bring is left out.", "N₂ is taken as no richer than at 1000 K and 1 bar, and all else is at 0 K.", "An electron that might trap itself beside it wasn't sought. Only the nearest neighbours are listed, so longer bonds may be left out. HSE06 often makes so wide a gap too narrow, by a few tenths of an eV or, in the widest, by over 2 eV, so levels may lie further from one edge or both than is given, and one just inside the true gap may be missed. The edges' error also passes into the formation energies of charged states, and of those with a shallow or localised carrier.", "The remaining notes are on the crystal's structure and ground state.", "The gap in r²SCAN is typically 20 to 30% too narrow, by our tests."], "caution": "Some of these results are doubtful; see the notes after them.", "structure": {"cell": {"a": 11.437, "b": 3.125, "c": 5.41, "beta": 118.23}, "sites": [["Ga", "2a", 0, 0, 0], ["Al", "2a", 0.2479, 0, 0.5825], ["Al", "2a", 0.4992, 0, 0.4999], ["Al", "2a", 0.7503, 0, 0.0836], ["N", "2a", 0.1937, 0, 0.1936], ["N", "2a", 0.4357, 0, 0.7633], ["N", "2a", 0.6886, 0, 0.6899], ["N", "2a", 0.9389, 0, 0.2791]], "relaxed_in": "r²SCAN", "starting_structure": "an ordered model of a disordered alloy, made by putting other elements into a structure from the Materials Project or the Crystallography Open Database and relaxing it with the learned potential PET-OMat"}, "values": {"host_band_gap_eV": 4.89, "stable_charges": [1, 0], "transition_levels": [{"charges": "+1/0", "above_valence_band_eV": 0.36, "below_conduction_band_eV": 4.52, "kind": "hole localised at the defect"}], "formation_energy_with_fermi_level_at_valence_band_top_eV": {"+1": 1.64, "0": 2.01}, "formation_energy_with_fermi_level_in_mid_gap_eV": 2.01, "growth_for_these_energies": {"favours_the_defect": "most", "chemical_potentials_from_elements_at_0_K_eV": {"Ho": -3.06, "Ga": -0.28}, "in_equilibrium_with": ["solid AlN from the Materials Project", "solid HoN from the Materials Project"]}, "unpaired_electrons_outside_4f_shells": {"+1": 1, "0": 0}, "capture_of_a_carrier": {"charge_before": 1, "captures": "electron", "zero_phonon_line_eV": 4.53, "relaxation_energy_eV": 0.55, "mean_phonon_energy_meV": 65, "huang_rhys_factor": 8.5, "classical_barrier_to_nonradiative_capture_eV": 7.12, "emission_peak_if_radiative_eV": 3.97, "emission_width_at_300_K_eV": 0.49}}, "ground_state": {"method": "r²SCAN", "program": "our DFT code", "energy_above_hull_meV_per_atom": 5, "magnetic_order": "none"}, "notes_on_the_results": {"notes": ["Aligned by the mean electrostatic potential, HSE06's valence-band top lies 0.64 eV below r²SCAN's, and its conduction-band bottom 0.14 eV above r²SCAN's, whose gap is 4.12 eV with the supercell's settings. Unless it is said below, a deep level stays put while those edges move, so its depth changes by that edge's shift.", "At the level (+1/0) the hole is localised on and around one N (one with 2 Al, 1 Ga and 1 Ho neighbours). Its energy is taken from the orbital that it empties, in the distorted cell with that orbital filled, since r²SCAN would spread it out, and moves with the valence-band top from r²SCAN to HSE06.", "At a charge of 0, it has 4 N at 2.15 to 2.20 Å, where Ga had 4 N at 1.94 Å. At a charge of +1 the defect has the localised hole. 40% of its orbital is on one N, with 27% on one Ho and 6% on another N nearby. The first N's 2 bonds to Al, of 1.85 Å, lengthen by between 0.05 and 0.07 Å, its bond to Ga, of 1.90 Å, lengthens by 0.05 Å, and its bond to Ho, of 2.15 Å, lengthens by 0.02 Å.", "These energies put the crystal 5 meV per atom above its competing phases of other formulas, which is within the functional's error, so it is taken as level with them, which narrows the chemical potentials' range or fixes them.", "At a charge of +1 the defect can capture an electron from the conduction-band bottom, which frees 4.53 eV. The atoms then move, by 2.0 amu^½ Å in mass-weighted distance, and give 0.55 eV to phonons, so the emission peaks at 3.97 eV. Of that relaxation, 0.20 eV is the correction for the cell's size, mostly for the ions' polarisation beyond it. The motion and its forces are only those within the cell. By the forces that set off that motion, the phonons' mean energy is 65 meV, and so the Huang–Rhys factor is 8.5. That makes the band 0.45 eV wide at half its height in the cold, and 0.49 eV at 300 K. The two states' parabolas cross 7.1 eV up, which is the classical barrier to capture without light. Any error in HSE06's gap passes into these energies. Stiff modes rule the phonons' mean energy, so the Huang–Rhys factor is a lower bound. This isn't the light of a transition within Ho's own d or f shells, which wasn't calculated. In our tests in GaN, this method's emission peaks were 0.15 to 0.9 eV too low.", "With the Fermi level at the valence-band top, the formation energy is 13.37 eV at a charge of −2. By these runs that charge is never stable, and in a larger cell the defect may not keep it.", "Another form of this crystal is 3 meV per atom lower, so this one may be unstable to a distortion that this supercell can't hold."]}, "run_times": {"this_property": ["Our DFT code, r²SCAN single point (8 atoms, 120 k-points): 4 s on 4 vCPUs (Intel Xeon 6975P-C).", "Our DFT code, HSE06 single point (8 atoms, 72 k-points): 10 s on 16 vCPUs (AMD EPYC).", "Our DFT code, r²SCAN single point with band energies (8 atoms, 243 k-points, bands at 4 k-points): 7 s on 4 vCPUs (AMD EPYC 9R45).", "Our DFT code, r²SCAN DFPT Γ-point phonons, permittivity and Born charges with their ground state (8 atoms, 120 k-points, further k-points of its own for the field's response): 43 s on 4 vCPUs (Intel Xeon Platinum 8488C).", "pydefect, finite-size charge corrections, 20 runs: 2 to 3 s each on 4 vCPUs (AMD EPYC), summing to 46 s.", "Its runs, timed or not, include those on the perfect crystal, and any on an element, but not those behind its hull of competing phases."]}}